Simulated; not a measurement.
{"formula": "Ca3La2N4", "space_group": "C2/m", "property": "spin–orbit splittings at the band edges", "method": {"name": "r²SCAN with spin–orbit coupling", "program": "dft", "known_error": "In our tests on 11 semiconductors with no atom heavier than tellurium, r²SCAN's split-off energies were typically 5% under the measured ones (in Carrier and Wei, arXiv:cond-mat/0403409), while its gaps are usually too narrow, and its spin splittings have had only one test against measurement (Sakano et al., arXiv:1205.3005)."}, "notes": ["The bands, and so the gap, were made self-consistent with spin–orbit coupling, with no atom moved.", "The crystal has an inversion, which with time reversal keeps every level twofold, so no band's spins are split.", "Coordinates of k are in the reciprocal axes of the conventional cell."], "caution": "The crystal's structure or ground state is in some doubt; see the notes after the results.", "structure": {"cell": {"a": 11.854, "b": 3.583, "c": 9.079, "beta": 118.04}, "sites": [["Ca", "2a", 0, 0, 0], ["Ca", "4i", 0.2163, 0, 0.8376], ["La", "4i", 0.3997, 0, 0.6337], ["N", "4i", 0.1974, 0, 0.3037], ["N", "4i", 0.4057, 0, 0.1163]], "relaxed_in": "r²SCAN", "starting_structure": "a calculated one from the Alexandria database"}, "values": {"r²SCAN_gap_without_the_coupling_eV": 0.07, "r²SCAN_gap_with_the_coupling_eV": 0.09, "valence_top_at": "zone-boundary point k = (1, 0, 0)", "conduction_bottom_at": "Γ", "valence_spin_splitting_meV": 0, "valence_spin_splitting_coefficient_α_eV_Å": 0, "conduction_spin_splitting_meV": 0, "conduction_spin_splitting_coefficient_α_eV_Å": 0}, "ground_state": {"method": "r²SCAN", "program": "dft", "energy_above_hull_meV_per_atom": 78, "magnetic_order": "none"}, "notes_on_the_results": {"notes": ["Without the coupling, neither edge is a threefold level that lies clear of the other bands, so no split-off energy is given.", "The remaining notes are on the crystal's structure and ground state.", "In r²SCAN, a gap as narrow as this crystal's is often half the real one, or less."]}, "run_times": {"this_property": ["r²SCAN+SOC single point with band energies (9 atoms, 144 k-points, with a search for the band edges over many further k-points): 23 s on 16 vCPUs (AMD EPYC)."]}}